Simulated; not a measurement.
{"formula": "C11H16Ag4I4N4", "space_group": "P2/c", "property": "refractive index and optical absorption", "method": {"name": "r²SCAN+rVV10 by independent particles, moved to HSE06's gap, without excitons, local fields, phonons or spin–orbit coupling", "program": "dft", "known_error": "In our tests on 54 crystals with direct gaps over 1.2 eV, it missed the refractive index measured below the gap by 3% on average, while Abbe numbers were about a quarter too high, and absorption near the edge was often only half the measured."}, "notes": ["Local fields would lower the index and the absorption most for light polarised perpendicular to its layers. In our tests on four layered semiconductors, that index less the one within the layers was 0.2 to 0.6 too high, so a large birefringence may be half the real one, and a small one many times too small or of the wrong sign. If p, d or f levels of I form a band edge, spin–orbit coupling mixes them, which can brighten a weak or forbidden transition, though not one that parity forbids, and can shrink the spread between polarisations.", "The onsets share the error of HSE06's gap. In our tests on 80 compounds of Cu or Ag, HSE06 missed the measured gap by 0.35 eV on average, and was usually too narrow.", "The remaining notes are on the crystal's structure and ground state.", "r²SCAN+rVV10 puts Cu's and Ag's filled d levels too high, so such a compound's gap is typically 0.6 to 1.1 eV too narrow, and can close.", "With spin–orbit coupling a gap in r²SCAN+rVV10 is usually too narrow, so it needn't be nearer the real one than the gap without."], "caution": "Some of these results are doubtful; see the notes after them.", "structure": {"cell": {"a": 12.886, "b": 4.441, "c": 21.128, "beta": 119.49}, "sites": [["Ag", "4g", 0.3494, 0.0126, 0.1075], ["Ag", "4g", 0.3629, 0.4729, 0.7035], ["C", "2e", 0, 0.7615, 0.25], ["C", "4g", 0.087, 0.4347, 0.8129], ["C", "4g", 0.1031, 0.4313, 0.9634], ["C", "4g", 0.1795, 0.2562, 0.9427], ["C", "4g", 0.2558, 0.0693, 0.8771], ["C", "4g", 0.3155, 0.0438, 0.446], ["N", "4g", 0.1696, 0.2581, 0.8755], ["N", "4g", 0.2675, 0.0732, 0.9861], ["H", "4g", 0.0086, 0.3807, 0.9282], ["H", "4g", 0.049, 0.0942, 0.7319], ["H", "4g", 0.0394, 0.4144, 0.3306], ["H", "4g", 0.127, 0.3731, 0.0191], ["H", "4g", 0.1158, 0.3264, 0.4612], ["H", "4g", 0.139, 0.4256, 0.296], ["H", "4g", 0.2668, 0.0376, 0.8302], ["H", "4g", 0.3894, 0.1992, 0.4692], ["I", "4g", 0.1971, 0.0329, 0.1669], ["I", "4g", 0.4847, 0.4796, 0.8599]], "relaxed_in": "r²SCAN+rVV10", "starting_structure": "a measured one from the Crystallography Open Database"}, "values": {"refractive_index_at_long_wavelengths": 1.93, "electronic_permittivity": 3.72, "refractive_index_at_589_nm": 1.99, "refractive_index_at_589_nm_by_polarisation": {"at 53° from c": 1.94, "along b": 1.96, "at 23° from a": 2.06}, "birefringence_at_long_wavelengths": 0.102, "birefringence_at_589_nm": 0.124, "abbe_number": 21, "onset_of_direct_absorption_at_1_per_μm_eV": 3.58, "onset_above_band_gap_eV": 0.02, "onset_of_direct_absorption_at_10_per_μm_eV": 4.26, "direct_absorption_at_589_nm_per_μm": 0, "efficiency_of_an_ideal_solar_cell_0.5_μm_thick_by_direct_absorption_percent": 1.0}, "ground_state": {"method": "r²SCAN+rVV10", "program": "dft", "energy_above_hull_meV_per_atom": 174, "magnetic_order": "none"}, "notes_on_the_results": {"notes": ["Every transition is moved up by 0.72 eV, which makes the least direct gap 3.56 eV, as in HSE06. That is also its band gap.", "The transition across r²SCAN+rVV10's least direct gap, at Γ, is weak: its Kane energy 2|p|²/m is 0.86 eV, as a mean over polarisations. That is summed over the 2 transitions within about 0.03 eV of the lowest. The first transition at that point whose mean Kane energy is 1 eV or more lies 0.46 eV higher.", "Some polarisation reaches 1 per μm at 3.56 eV, and at 3.92 eV all of them do, a spread of 0.36 eV. The first polarisation lies along b and the last at 22° from c, 90° apart.", "Up to 11 eV, the mean ε₂, smoothed by 0.1 eV, has peaks of 4.8 at 6.2 eV and 5.3 at 7.8 eV.", "Spin–orbit coupling, which is left out, narrows the least direct gap by 0.17 eV, and may move the onsets by as much.", "The remaining notes are on the crystal's structure and ground state.", "The ground state's band edges weren't searched for again with spin–orbit coupling, so its gap with that may be too wide."]}, "run_times": {"this_property": ["HSE06 single point with band energies (78 atoms, 6 k-points, bands at 7 k-points): 1.7 min on 32 vCPUs (Intel Xeon).", "r²SCAN+rVV10 single point with independent-particle optics (78 atoms, 20 k-points, 10-point k-mesh for the optics, 450 bands, k·p interpolation between the k-points): 3.1 min on 16 vCPUs (Intel Xeon).", "r²SCAN+rVV10 single point with independent-particle optics (78 atoms, 20 k-points, 1 k-point for the optics, 120 empty bands): 1.7 min on 16 vCPUs (Intel Xeon).", "Together these used 2.2 vCPU-hours."]}}